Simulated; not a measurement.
{"material": "P-6m2 NbN(10-10) on Fm-3m Ni(111)", "family": "joints between two conductors", "design": {"substrate": "Ni", "film": "NbN P-6m2", "fit": 1}, "method": "One abrupt interface between two stoichiometric slabs in vacuum, at 0 K, with the film strained to the substrate. Indices are on the axes of each space group's standard setting. Each crystal was relaxed beforehand in r²SCAN+rVV10 in VASP. The learned potential PET-MAD ranked its faces and endings, and with D3 chose the arrangement, and but for magnetic metals and some other magnets set the film's thinning and inner displacements and each slab's far face, which DFT holds as they are. r²SCAN+rVV10 in our DFT code (PAW, 480 eV, dipole correction) relaxed up to 6 Å on each side of the interface, and the same atoms of each slab alone, for up to three pairs of endings. The values are those of the pair with the highest work of separation less the cost of its two cuts, which is the potential's less what the bare slabs gain in DFT.", "check_against_measurements": {"summary": "The works were compared with published values for 30 pairs. The 6 pairs of solid elements, whose values rest on estimated surface energies, were 0.27 J/m² off (root mean square), but the 24 of a metal on a carbide, nitride or boride, mostly measured as liquid drops and then raised by 28% (the median by which the solid metals' calculated surface energies exceed their liquids' measured surface tensions), were 1.3 J/m² too high on average, and their differences hardly beat predicting none (1.15 against 1.26 J/m²). The work functions of 41 faces, nearly all of elements, were 0.31 eV off, and 0.11 eV too low on average. Works between other compounds, and the distance, are unchecked. About a fifth of the library was added after this comparison: most of its magnets, ordered alloys and semimetals, every crystal of over 24 atoms, and those with Pr, Nd or a noble gas.", "properties": {"work of separation": {"bar": "missed, with an error in a change of 1.18 J/m², against a bar of 0.45 and 1.44 for predicting no change", "least_change_taken_as_resolved": "1.45 J/m²"}, "contact potential": {"bar": "missed, with an error in a change of 0.41 eV, against a bar of 0.30 and 0.82 for predicting no change", "least_change_taken_as_resolved": "0.45 eV"}}}, "warnings": ["Nothing tests how far the two crystals would react in time, or whether this interface could be grown. Other faces, endings or oxygen contents can give very different values."], "substrate": {"formula": "Ni", "space_group": "Fm-3m", "lattice_lengths_A": [3.469, 3.469, 3.469], "face": "(111)", "cells_in_the_ending": 1, "outer_planes_before_relaxing": "Ni, Ni at 2.0 Å", "bare_work_function_eV": 4.97}, "film": {"formula": "NbN", "space_group": "P-6m2", "lattice_lengths_A": [2.948, 2.948, 2.873], "face": "(10-10)", "cells_in_the_ending": 1, "outer_planes_before_relaxing": "N, Nb at 0.9 Å, N at 2.6 Å", "on_the_relaxed_bare_face": "each element's outermost atom lies at a depth of 0.0 Å for N and 0.6 Å for Nb", "note": "The lattice lengths are the unstrained crystal's, and the bare levels the strained film's.", "bare_work_function_eV": 5.5}, "fit": "3 cells of NbN(10-10) on 5 of Ni(111), with [1-213] along [1-21], in 26.1 Å² and 60 atoms; the film is strained by +3.6% and −1.1% in the plane and −0.6% along its normal", "values": {"work_of_separation_J_per_m2": 3.28, "shortest_distance_across_A": 1.87, "contact_potential_eV": 0.53}, "standard_errors": {}, "definitions": {"work_of_separation_J_per_m2": "The energy to part the interface into two relaxed slabs, with the film still strained.", "shortest_distance_across_A": "The shortest distance between an atom of the substrate and one of the film.", "contact_potential_eV": "The film's work function less the substrate's, on the bare faces that join."}, "search": ["the learned potential PET-MAD, with D3's dispersion, relaxed 32 placings, and has a work of separation of 3.52 J/m² for this one", "NbN ends, before relaxing and in one cell of its face, in N, Nb at 0.9 Å, N at 2.6 Å", "in the search, ferromagnetic Ni kept its bulk's structure throughout"], "other_endings": [], "bonding": "shortest distance across 1.87 Å (N–Ni, the film's atom first); contacts within 1.17 times their covalent radii and 0.7 Å of both atoms' shortest: N–Ni 15.4 per nm² at 1.87–2.10 Å, Nb–Ni 11.5 per nm² at 2.66–2.68 Å", "structure": {"cell_A": [[0.0, 4.249, 0.0], [-6.132, -2.124, 0.0], [0.0, 0.0, 35.84]], "symbols": "Ni Ni Ni Ni Ni Ni Ni Ni Ni Ni Ni Ni Ni Ni Ni Ni Ni Ni Ni Ni Ni Ni Ni Ni Ni Ni Ni Ni Ni Ni Nb N Nb N Nb N Nb N Nb N Nb N Nb N Nb N Nb N Nb N Nb N Nb N Nb N Nb N Nb N", "substrate_atoms": 30, "positions_from_the_learned_potential_A": [[-3.68, 0.71, 6.6], [-4.91, 1.42, 8.6], [-4.91, 0.0, 10.6], [-3.68, 0.71, 12.61], [-4.91, 1.42, 14.61], [-4.91, 0.0, 16.61], [-1.23, 0.71, 6.6], [-2.45, 1.42, 8.6], [-2.45, 0.0, 10.6], [-1.23, 0.71, 12.61], [-2.45, 1.42, 14.61], [-2.45, 0.0, 16.61], [-2.45, 2.83, 6.6], [-3.68, -0.71, 8.6], [-3.68, 2.12, 10.6], [-2.45, 2.83, 12.61], [-3.68, -0.71, 14.61], [-3.68, 2.12, 16.61], [-4.91, -1.42, 6.6], [-6.13, -0.71, 8.6], [0.0, 0.0, 10.6], [-4.91, -1.42, 12.61], [0.0, 1.42, 14.61], [0.0, 0.0, 16.61], [-0.0, 2.83, 6.6], [-1.23, 3.54, 8.6], [-1.23, 2.12, 10.6], [0.0, 2.83, 12.61], [-1.23, 3.54, 14.61], [-1.23, 2.12, 16.61], [-6.13, -2.06, 29.24], [-2.04, 0.06, 28.43], [-1.02, 3.25, 26.75], [-3.07, -1.0, 25.89], [-6.13, -2.07, 24.2], [-2.04, 0.06, 23.35], [-1.02, 3.24, 21.65], [-3.06, -1.0, 20.83], [-2.04, 2.18, 19.09], [-2.06, 0.06, 18.44], [-4.09, 0.06, 29.24], [-0.0, 2.18, 28.43], [-5.11, -1.0, 26.75], [-1.02, 1.12, 25.89], [-4.09, 0.06, 24.2], [-6.13, 0.06, 23.35], [-5.11, -1.0, 21.65], [-1.02, 1.13, 20.81], [-6.13, -2.07, 19.08], [-6.13, 0.07, 18.28], [-2.04, 2.19, 29.24], [-4.09, 2.18, 28.43], [-3.07, 1.12, 26.75], [-5.11, 1.12, 25.89], [-2.04, 2.18, 24.2], [-4.08, 2.18, 23.35], [-3.06, 1.12, 21.66], [-5.11, 1.11, 20.81], [-4.08, 0.06, 19.09], [-4.06, 2.18, 18.45]], "relaxed_positions_A": [[-3.68, 0.71, 6.6], [-4.91, 1.42, 8.6], [-4.91, 0.0, 10.6], [-3.67, 0.7, 12.61], [-4.88, 1.42, 14.57], [-4.96, 0.01, 16.6], [-1.23, 0.71, 6.6], [-2.45, 1.42, 8.6], [-2.45, 0.0, 10.6], [-1.24, 0.71, 12.59], [-2.45, 1.43, 14.65], [-2.42, 0.01, 16.68], [-2.45, 2.83, 6.6], [-3.68, -0.71, 8.6], [-3.68, 2.12, 10.6], [-2.46, 2.83, 12.61], [-3.68, -0.7, 14.65], [-3.71, 2.13, 16.68], [-4.91, -1.42, 6.6], [-6.13, -0.71, 8.6], [0.0, 0.0, 10.6], [-4.89, -1.42, 12.59], [0.0, 1.42, 14.53], [0.0, 0.01, 16.43], [0.0, 2.83, 6.6], [-1.23, 3.54, 8.6], [-1.23, 2.12, 10.6], [0.0, 2.83, 12.58], [-1.24, 3.54, 14.57], [-1.17, 2.13, 16.59], [-6.13, -2.06, 29.26], [-2.04, 0.06, 28.45], [-1.02, 3.24, 26.77], [-3.06, -1.01, 25.91], [-6.13, -2.07, 24.22], [-2.04, 0.06, 23.37], [-1.01, 3.24, 21.68], [-3.06, -1.01, 20.85], [-2.04, 2.18, 19.13], [-2.06, 0.05, 18.52], [-4.09, 0.06, 29.26], [0.0, 2.18, 28.45], [-5.11, -1.01, 26.77], [-1.02, 1.12, 25.91], [-4.08, 0.05, 24.22], [-6.13, 0.06, 23.37], [-5.11, -1.01, 21.68], [-1.01, 1.12, 20.82], [-6.13, -2.07, 19.1], [-6.13, 0.05, 18.34], [-2.04, 2.18, 29.26], [-4.09, 2.18, 28.45], [-3.06, 1.12, 26.77], [-5.11, 1.12, 25.91], [-2.04, 2.18, 24.22], [-4.08, 2.18, 23.37], [-3.06, 1.12, 21.68], [-5.11, 1.11, 20.82], [-4.08, 0.05, 19.13], [-4.06, 2.17, 18.52]], "largest_force_eV_per_A": 0.048}, "run_times": ["structure search with the learned potential PET-MAD and D3 (60 atoms): 85 s on 16 vCPUs (AMD EPYC).", "r²SCAN+rVV10 relaxation of a slab in our DFT code, 3 runs (30 to 60 atoms): 36 to 2,407 s each on 16 vCPUs (AMD EPYC, Intel Xeon).", "r²SCAN+rVV10 single point of a slab in our DFT code, 3 runs (30 to 60 atoms): 30 to 1,819 s each on 16 vCPUs (Intel Xeon)."]}